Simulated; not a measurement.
{"formula": "ZrPdCuAl", "space_group": "P-6m2", "property": "optical response and colour of a metal", "method": {"name": "r²SCAN", "program": "dft", "known_error": "In our tests on 21 metals, its reflectance near 633 nm missed the measured one by 4 percentage points in the median, but by 19 to 28 in copper, TiN and AuAl₂, and in an earlier test by 38 in VN."}, "notes": ["The spectrum is that of independent particles, without local fields or spin–orbit coupling. The free electrons' damping isn't calculated, but taken as 0.1 eV. The transitions between bands are smeared by 0.1 eV, and their lifetimes, which would smooth peaks and dips, are left out.", "A reflectance is a flat surface's at normal incidence, and the colour is that of its mirror reflection in daylight. They and ε are means over polarisations. The film is free-standing and has that mean ε, and the sunlight is AM1.5G. The sphere is far smaller than the wavelength, and a value for a range is a mean over photon energy.", "r²SCAN puts the filled d bands of Cu too high, so any transitions from them begin too low, in a true metal by some tenths of an eV.", "The lowest plasmon is taken as the first energy at which ε₁ rises through zero with an ε₂ under 2, or under 5 if that zero is sharp. The strongest peak of energy loss can lie far higher. Over 8 eV ε₁ often grazes zero, so the plasmon can be many eV wide, and another zero could have counted. Its energy hasn't been tested against measurement."], "structure": {"cell": {"a": 4.252, "c": 8.306}, "sites": [["Zr", "1a", 0, 0, 0], ["Zr", "1d", "1/3", "2/3", 0.5], ["Pd", "2g", 0, 0, 0.33], ["Cu", "2h", "1/3", "2/3", 0.1595], ["Al", "2i", "2/3", "1/3", 0.2334]], "relaxed_in": "r²SCAN", "starting_structure": "a calculated one from the Open Quantum Materials Database"}, "values": {"unscreened_plasma_energy_of_free_electrons_eV": 3.53, "least_unscreened_plasma_energy_over_polarisations_eV": 2.39, "polarisation_of_plasmon_and_onset": "across c", "lowest_plasmon_eV": 14.08, "interband_onset_eV": null, "reflectance_percent": {"450 nm": 44, "550 nm": 47, "633 nm": 47, "650 nm": 47}, "permittivity_at_633_nm": {"ε1": 6.7, "ε2": 18}, "interband_ε2": {"0.5 eV": 52, "0.75 eV": 44, "1 eV": 23, "1.25 eV": 15, "1.5 eV": 15, "2 eV": 18, "3 eV": 16, "5 eV": 9.2}, "colour_CIELAB": {"L*": 74, "a*": -1, "b*": 1, "C*": 2}, "sunlight_absorbed_by_an_opaque_piece_percent": 48, "daylight_through_a_10_nm_film_percent": 26, "width_of_hyperbolic_range_eV": 0.0, "absorption_of_a_small_sphere_in_water_um2_per_um3": {"400 to 700 nm": 13, "700 to 1350 nm": 7.5}, "mean_interband_ε2_from_800_to_2500_nm": 28}, "ground_state": {"method": "r²SCAN", "program": "dft", "energy_above_hull_meV_per_atom": 22, "magnetic_order": "none"}, "notes_on_the_results": {"notes": ["The free electrons' plasma energy is 3.53 eV (4.0 across c and 2.4 along c). The plasmon is given for light polarised across c, where the crystal conducts best. That polarisation's ε₁ first rises through zero at 1.33 eV, but with an ε₂ of 8.7 that is too damped to count as a plasmon. The lowest zero that is sharp, or has little loss, is the plasmon at 14.08 eV.", "For light polarised across c, the ε₂ of the transitions between bands is already over 1 at 0.3 eV, the lowest energy that is looked at, so no onset is given. A clear window, in which it stays under 1 just above the plasmon, is looked for only where the plasmon lies under 5 eV.", "At 633 nm, depending on the polarisation, it reflects 49% across c and 43% along c, a contrast of 6 points.", "Between 0.5 and 5 eV, a small sphere of it in water absorbs with its most prominent peak at 1.28 eV, where its cross-section for each volume is 11 μm² per μm³ and ε is −2.1 + 9.1i for the polarisation that absorbs most. By 5 eV that cross-section has risen further, to 50. The sphere's plasmon needs ε₁ near −3.5 and a small ε₂.", "From 0.37 eV to 0.91 eV, ε₁ is negative for one polarisation and positive for another, and that is the widest of several such stretches. But to count as hyperbolic it has to be larger in size than ε₂ in both, and no such range is 0.05 eV wide. Within that stretch it comes nearest at 0.64 eV, where ε is −33 + 55i across c and 32 + 52i along c."]}, "run_times": {"this_property": ["r²SCAN single point with independent-particle optics (8 atoms, 600 k-points, 113 bands, k·p interpolation between the k-points): 70 s on 4 vCPUs (AMD EPYC)."]}}